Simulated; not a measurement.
{"formula": "RbK3Sb2O5", "space_group": "Cm", "property": "band gap", "method": {"name": "HSE06, without phonons or spin–orbit coupling, but for the values that name the coupling", "program": "dft", "known_error": "In our tests on crystals other than halides to which it gave 4 to 6 eV, HSE06 missed 14 measured band gaps by 0.4 eV on average, nearly always too narrow, and 28 edges of absorption by as much, either way."}, "notes": ["HSE06's band edges were sought on its k-mesh, at points where the ground state's bands lie at or near their edges, and where its own levels pointed to a narrower gap. So a place that symmetry doesn't fix is usually taken from those bands, and is only rough.", "The change that spin–orbit coupling makes to the gap is from HSE06 made self-consistent with it.", "Coordinates of k are in the reciprocal axes of the conventional cell."], "structure": {"cell": {"a": 9.71, "b": 6.525, "c": 7.675, "beta": 98.29}, "sites": [["Rb", "2a", 0, 0, 0], ["K", "2a", 0.0019, 0, 0.507], ["K", "2a", 0.332, 0, 0.3662], ["K", "2a", 0.6592, 0, 0.6406], ["Sb", "2a", 0.3566, 0, 0.8385], ["Sb", "2a", 0.6646, 0, 0.1924], ["O", "2a", 0.5575, 0, 0.9494], ["O", "4b", 0.0794, 0.2756, 0.2961], ["O", "4b", 0.3739, 0.2245, 0.6832]], "relaxed_in": "r²SCAN", "starting_structure": "a calculated one from the Open Quantum Materials Database"}, "values": {"band_gap_eV": 4.16, "gap_type": "indirect", "valence_top_at": "zone-boundary point k = (1, 0, 0)", "conduction_bottom_at": "near k = (0.22, 0.3, −0.48)", "least_direct_gap_eV": 4.27, "least_direct_gap_at": "Γ", "band_gap_with_spin_orbit_eV": 4.13, "least_direct_gap_with_spin_orbit_eV": 4.25}, "ground_state": {"method": "r²SCAN", "program": "dft", "energy_above_hull_meV_per_atom": 16, "band_gap_eV": 3.45, "band_gap_with_spin_orbit_eV": 3.42, "magnetic_order": "none"}, "run_times": {"this_property": ["HSE06 single point with band energies, 2 runs (11 atoms): 9 s (18 k-points, bands at 2 k-points) and 16 s (30 k-points, bands at 6 k-points) on 16 vCPUs (Intel Xeon).", "HSE06+SOC single point with band energies (11 atoms, 18 k-points, bands at 2 k-points): 75 s on 16 vCPUs (AMD EPYC).", "Together these used 27 vCPU-minutes."]}}